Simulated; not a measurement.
{"what": "The passage of one CO molecule from the gas through graphene with a ten-atom hole (two fused rings) whose 8 rim atoms each carry one H.", "series": ["Gases through graphene with a ten-atom hole (two fused rings) whose 8 rim atoms each carry one H (the gas changes)", "CO through openings in graphene (the opening changes)", "CO through sheets with a ten-atom hole (two fused rings) whose 8 rim atoms each carry one H (the sheet changes)"], "method": "Plane-wave PAW DFT in VASP 6.6.1, with Gaussian smearing of 0.05 eV, and a correction of the energy for the cell's dipole. Structures, and every value that names no other method, are from r²SCAN+rVV10 on a shifted 2×2 k-mesh, at its own lattice constant. Structures, paths and vibrations are on quicker settings (450 eV, coarser grids and softer datasets), and the values under energies are single points at 500 eV. At each minimum and top the next lower total moment was tried too. So was the next higher, if the free guest and the empty sheet have that much, if moments were opposed, or if the gap for turning a spin was under 1.2 eV. Where a low-lying state had two or more unpaired electrons on separate atoms, one start with those opposed was tried as well. The values of HSE06+D3(BJ), rev-vdW-DF2, RPBE+D3(0) are single points at those structures, from r²SCAN+rVV10's lowest spin state and any of another total within 0.4 eV, and not their own minima or saddles. D3 is added by the library dftd3, with no three-body term. Each value under energies includes the change that r²SCAN+rVV10 gave on a shifted 4×4 k-mesh. The periodic cell is neutral, with one guest, and the sheet free-standing, with no substrate or field. Spin is collinear, with no spin–orbit coupling. Energies are static, with no zero-point or thermal terms, except where they say so.", "search": "The learned potential PET-MAD-S 1.6 proposed the structures. It relaxed the gas from 36 random places and turns within the sheet, each at a fixed height and within 3.3 Å of the defect's middle, and from ten above it. From 3 of the lowest of those in which the gas and the sheet stayed whole, it pulled the gas out to both sides, which gave 3 whole ways through. r²SCAN+rVV10 followed the lowest from end to end, by our own optimiser: each image was relaxed across the path, with a spring to its proposed place, and the saddles of any highest humps were then converged with no spring. A saddle's order was tested only in the gas's own vibrations. Minima were relaxed in r²SCAN+rVV10 with every atom free and the cell fixed. No way was tried on which the gas comes out in pieces or changes atoms with the sheet, and reactions weren't searched for, so a lower route or minimum may exist.", "lab_check": "This kind missed four of its five marks against measurements, in r²SCAN+rVV10, one of them only for want of two rates. The barriers out of bilayer silica's cage for Ar, Kr and Xe are 1% under, 11% over and 22% over those that we infer from release temperatures on Ru (Zhong et al., Adv. Funct. Mater. 29, 1806583), so their rise from Ar to Xe is 57% too steep. Ten wells on graphene are 19% deeper in all than values scaled from graphite's, and neon's twice as deep. Three wells' heights are within 4%. Of twelve measured limits on rates through perfect sheets, ten are met, and for two we have no rate. We found no measured barrier for a known vacancy, boundary or hole, so those are unchecked.", "known_errors": "The search can miss a lower path or minimum. Eight random cases were searched again, harder and from another seed: seven gave the same within 2 meV, and one a top 16% higher. In cells 1.8 times as large, three cases on graphene and h-BN had tops and wells within 7%. The other functionals are at the main one's lattice constant, so part of their spread is strain. In graphene and h-BN, RPBE gains about 0.8 eV for each Å by which the sheet's bonds lengthen in all, which can be most of a low barrier, and rev-vdW-DF2 a third of that. On the chalcogenides that turns the relaxations' noise into up to 0.01 eV, or all of helium's well. ", "definitions": "Energies count from the free, relaxed gas and the empty sheet, unless they say otherwise. The path runs from above the sheet to below it. A height is that of the gas's centre of mass over the sheet's middle plane, as that lies about the opening. A well is a minimum in which the gas is whole, and none of its atoms lies within 1.2 times their covalent radii's sum of one of the sheet's. A minimum that fails that test counts as bonded, but for a noble gas's. The energy that is simply called the well's is that of the lowest before the path's first hump, or where the faces are alike, of any deeper one after its last, whose mirror image would come first. One within the opening is any between the first and last humps, and can lie outside the sheet. The contacts are the shortest, and the tightest for the atoms' covalent radii, and needn't be whole shells. An element's widening is the mean move, away from the gas and within the sheet's plane, of its atom that is nearest to the gas and any up to 0.3 Å further. A tilt is the angle of the line from its O to its C from the upward normal.", "empty_sheet": {"cell": "C86H8", "lattice_constant_A": 2.456, "faces_are_alike": true, "widest_straight_channel_radius_to_the_nuclei_A": 2.15, "buckling_A": 0.02, "cell_moment_muB": 0, "about": "This is the lowest form that was found from starts near the plain cut. One whose atoms have hopped to other sites could be lower.", "largest_move_as_the_opening_relaxed_A": 0.33}, "free_gas": {"bonds_A": ["O–C 1.135"], "moment_muB": 0}, "energies": {"top_over_the_free_gas_eV": {"r²SCAN+rVV10": 0.205, "HSE06+D3(BJ)": 0.318, "rev-vdW-DF2": 0.173, "RPBE+D3(0)": -0.044}, "well_over_the_free_gas_eV": {"r²SCAN+rVV10": -0.145, "HSE06+D3(BJ)": -0.151, "rev-vdW-DF2": -0.128, "RPBE+D3(0)": -0.16}, "top_over_the_well_eV": {"r²SCAN+rVV10": 0.35, "HSE06+D3(BJ)": 0.47, "rev-vdW-DF2": 0.3, "RPBE+D3(0)": 0.12}}, "agreement": {"top_over_the_free_gas": "The 4 functionals span 0.36 eV (177% of r²SCAN+rVV10's value), and differ in sign.", "well_over_the_free_gas": "The 4 functionals span 0.032 eV (22% of r²SCAN+rVV10's value), and agree on the sign.", "note": "At the top the sheet's bonds are 0.36 Å longer in all than when it is empty. By a fit across our cases, that alone lowers RPBE+D3(0)'s value by about 0.3 eV, as the sheet isn't at its own lattice constant, so the spread here isn't that of the fully relaxed methods."}, "the_gas's_vibrations_per_cm": {"about": "Harmonic, with the sheet held still, and negative where imaginary. Those under about 100 are within the noise.", "free": [2191], "at_the_top": [30, 91, 132, 158, 2163], "along_the_path": -55}, "what_zero_point_energy_would_add_to_the_top_eV": 0.025, "rates": {"about": "Passages a second through one opening, from the gas at 1 bar, by harmonic transition-state theory with no tunnelling: the prefactor times exp(−top/kT). The prefactor has the ideal gas's free energy, and its vibrations and zero-point energy, free and at the top, with the sheet held still and soft or imaginary modes taken as at least 50 cm⁻¹. It counts one saddle, however many alike there are, and assumes that the opening is empty, so it's rough, by a factor of ten or more. A method whose rate would exceed that at which the gas arrives at the channel is left out.", "at_25_C": {"the_gas's_entropy_J_per_mol_K": 198, "log10_of_arrivals_per_s": 8.6, "log10_of_the_prefactor_per_s": 5.3, "log10_of_the_rate_per_s": {"r²SCAN+rVV10": 1.8, "HSE06+D3(BJ)": -0.1, "rev-vdW-DF2": 2.4, "RPBE+D3(0)": 6.0}, "spread_in_decades": 6.1}, "at_400_C": {"the_gas's_entropy_J_per_mol_K": 222, "log10_of_arrivals_per_s": 8.4, "log10_of_the_prefactor_per_s": 5.8, "log10_of_the_rate_per_s": {"r²SCAN+rVV10": 4.3, "HSE06+D3(BJ)": 3.4, "rev-vdW-DF2": 4.5, "RPBE+D3(0)": 6.1}, "spread_in_decades": 2.7}}, "well_before_the_top": {"height_A": 2.23, "from_the_axis_A": 0.4, "tilt_degrees": 120, "own_bonds_A": ["O–C 1.135"], "closest_contacts_A": ["C to H 2.87", "C to H 2.87", "C to H 3.01", "C to H 3.01", "C to C 3.62", "C to C 3.64"], "bader_charge_e": 0.0, "largest_move_of_a_sheet_atom_A": 0.16, "cell_moment_muB": 0}, "top_of_the_path": {"height_A": -0.11, "from_the_axis_A": 0.02, "tilt_degrees": 24, "own_bonds_A": ["O–C 1.138"], "closest_contacts_A": ["C to H 2.40", "O to H 2.38", "C to H 2.51", "C to H 2.54", "O to H 2.51", "O to H 2.55"], "bader_charge_e": -0.02, "widening_A": {"H": 0.1}, "largest_move_of_a_sheet_atom_A": 1.03, "cell_moment_muB": 0, "energy_of_deforming_the_sheet_alone_eV": 0.15}, "path": {"about": "In r²SCAN+rVV10 on the quicker settings and the coarser mesh, with the smearing's entropy. Here energies count from the first image, in which the gas is already near the sheet, at about -0.06 eV from the free gas. The images include the saddles that were climbed. The others are only roughly relaxed, on springs, and can lie a few per cent over those. Of two humps that mirror each other only one was climbed.", "images_height_A": [3.41, 2.87, 2.34, 1.83, 1.43, 0.96, 0.43, -0.11, -0.57, -0.99, -1.48, -1.82, -2.34, -2.87, -3.4], "images_eV": [0.0, -0.03, -0.07, -0.07, -0.01, 0.1, 0.23, 0.25, 0.24, 0.12, -0.02, -0.07, -0.07, -0.03, 0.0], "images_tilt_degrees": [98, 97, 96, 85, 77, 66, 52, 24, 55, 78, 91, 93, 92, 93, 93], "saddles": [{"height_A": -0.11, "eV": 0.25}]}, "structures": {"about": "Cartesian positions in Å, from r²SCAN+rVV10, of the guest and then of 30 of the sheet's atoms about its way.", "cell": [[14.736, 8.508, 0.0], [-14.736, 8.508, 0.0], [0.0, 0.0, 14.0]], "empty": ["C 3.09 -1.78 -0.01", "C 3.11 -0.38 -0.01", "C 4.28 0.34 -0.01", "C -4.32 2.49 0.00", "C -3.09 1.78 0.01", "C -1.88 2.50 0.01", "C -1.85 3.88 0.00", "C -0.60 4.61 0.00", "C 0.62 3.96 0.00", "C 3.12 2.51 0.00", "C 4.29 1.79 0.00", "C 1.84 4.62 0.00", "C 3.09 3.90 0.00", "C -3.09 -3.90 0.00", "C -0.62 -3.96 0.00", "C 0.60 -4.61 0.00", "C 1.85 -3.88 0.00", "C 1.88 -2.50 -0.01", "C -4.29 -1.79 0.00", "C -3.12 -2.51 0.00", "C -4.28 -0.34 0.01", "C -3.11 0.38 0.01", "H -0.62 -2.88 0.00", "H -2.19 -1.97 0.01", "H -2.14 -0.12 0.01", "H -0.97 1.91 0.01", "H 0.62 2.88 0.00", "H 2.19 1.97 0.00", "H 2.14 0.12 -0.01", "H 0.97 -1.91 -0.01"], "well_before_the_top": ["O 0.44 0.70 2.42", "C -0.07 -0.15 1.86", "C 3.09 -1.79 -0.08", "C 3.11 -0.38 -0.10", "C 4.28 0.34 -0.05", "C -4.32 2.49 -0.01", "C -3.09 1.78 -0.05", "C -1.89 2.50 -0.07", "C -1.85 3.88 -0.03", "C -0.60 4.61 -0.01", "C 0.62 3.96 0.00", "C 3.12 2.51 -0.01", "C 4.29 1.79 -0.03", "C 1.84 4.62 0.01", "C 3.09 3.90 0.00", "C -3.09 -3.90 0.05", "C -0.62 -3.95 0.04", "C 0.60 -4.61 0.00", "C 1.85 -3.88 -0.03", "C 1.89 -2.50 -0.09", "C -4.29 -1.79 0.02", "C -3.12 -2.51 0.05", "C -4.28 -0.34 -0.01", "C -3.11 0.38 -0.07", "H -0.61 -2.88 0.07", "H -2.19 -1.97 0.09", "H -2.15 -0.12 -0.11", "H -0.97 1.92 -0.13", "H 0.62 2.88 0.01", "H 2.19 1.97 0.00", "H 2.15 0.12 -0.17", "H 0.97 -1.92 -0.15"], "top_of_the_path": ["O -0.09 0.20 -0.56", "C 0.09 -0.23 0.48", "C 3.13 -1.80 -0.68", "C 3.16 -0.40 -0.76", "C 4.31 0.33 -0.49", "C -4.33 2.50 0.42", "C -3.12 1.80 0.67", "C -1.92 2.54 0.75", "C -1.86 3.90 0.49", "C -0.60 4.61 0.34", "C 0.61 3.94 0.24", "C 3.11 2.50 -0.25", "C 4.30 1.78 -0.34", "C 1.83 4.61 0.07", "C 3.08 3.89 -0.08", "C -3.08 -3.89 0.07", "C -0.61 -3.95 -0.25", "C 0.60 -4.61 -0.34", "C 1.86 -3.90 -0.49", "C 1.93 -2.54 -0.77", "C -4.30 -1.78 0.34", "C -3.11 -2.50 0.24", "C -4.31 -0.33 0.49", "C -3.16 0.40 0.75", "H -0.60 -2.87 -0.30", "H -2.18 -1.96 0.29", "H -2.24 -0.12 1.00", "H -1.02 2.00 0.99", "H 0.60 2.87 0.28", "H 2.18 1.96 -0.30", "H 2.25 0.12 -1.02", "H 1.02 -2.01 -1.03"]}, "run_times": ["r²SCAN+rVV10 relaxations of the perfect sheet's unit in VASP, at eight lattice constants (2 atoms): 292 s on 8 vCPUs (AMD EPYC).", "starting structures, relaxed by the learned potential PET-MAD-S 1.6, 2 runs (94 atoms): 113 to 251 s each on 4 vCPUs (AMD EPYC).", "r²SCAN+rVV10 relaxation in VASP, with any trials of other spin states, 7 runs (94 to 96 atoms): 1,647 to 9,699 s each on 16 vCPUs (AMD EPYC, Intel Xeon).", "r²SCAN+rVV10 relaxation in VASP, with any trials of other spin states (2 atoms): 258 s on 8 vCPUs (AMD EPYC).", "a search for resting places and paths, by the learned potential PET-MAD-S 1.6 (96 atoms): 676 s on 8 vCPUs (Intel Xeon).", "r²SCAN+rVV10 relaxation of one image across its path, in VASP, 15 runs (96 atoms): 588 to 3,797 s each on 16 vCPUs (AMD EPYC, Intel Xeon).", "r²SCAN+rVV10 search for a saddle in VASP, with the guest's vibrations and any trials of other spin states there (96 atoms): 8,801 s on 16 vCPUs (AMD EPYC).", "single points in VASP, with any trials of other spin states, by r²SCAN+rVV10, rev-vdW-DF2, RPBE+D3(0), 3 runs (94 to 96 atoms): 6,788 to 10,741 s each on 16 vCPUs (AMD EPYC).", "single points in VASP, with any trials of other spin states, by r²SCAN+rVV10, HSE06+D3(BJ), 3 runs (94 to 96 atoms): 3,631 to 4,635 s each on 32 vCPUs (AMD EPYC).", "single points in VASP, with any trials of other spin states, by r²SCAN+rVV10 (94 atoms): 3,562 s on 16 vCPUs (AMD EPYC).", "the guest's vibrations by finite differences, in r²SCAN+rVV10, in VASP (2 atoms): 657 s on 8 vCPUs (AMD EPYC).", "single points in VASP, with any trials of other spin states, by r²SCAN+rVV10, rev-vdW-DF2, RPBE+D3(0) (2 atoms): 158 s on 8 vCPUs (AMD EPYC).", "single points in VASP, with any trials of other spin states, by r²SCAN+rVV10, HSE06+D3(BJ) (2 atoms): 112 s on 8 vCPUs (AMD EPYC).", "single points in VASP, with any trials of other spin states, by r²SCAN+rVV10 (2 atoms): 113 s on 8 vCPUs (AMD EPYC)."]}